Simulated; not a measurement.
{"formula": "GdO(NO3)", "space_group": "Aem2", "property": "effective masses", "method": {"name": "r²SCAN+rVV10 without spin–orbit coupling or phonons, as the bare bands' conductivity masses, averaged over each edge's carriers at 300 K", "program": "The DFT code and BoltzTraP2 26.3.1"}, "notes": ["The layers lie in the bc plane.", "A carrier's mass is the harmonic mean over directions.", "The distance to the next band is the least at one k-point, among the states within 0.1 eV of the edge.", "Spin–orbit coupling on its heavy atoms can change the masses markedly.", "The moments are held in their order, which a real crystal may have lost at 300 K. Another order, even of nearly the same energy, can halve or double a heavy mass.", "Coordinates of k are in the reciprocal axes of the conventional cell.", "The remaining notes are on the crystal's structure and ground state.", "The gap in r²SCAN+rVV10 is typically 20 to 30% too narrow, by our tests.", "r²SCAN+rVV10 can choose the wrong magnetic order, or give one to a crystal that really has none."], "caution": "Some of these results are doubtful; see the notes after them.", "structure": {"cell": {"a": 9.474, "b": 5.526, "c": 5.626}, "sites": [["Gd", "4c", 0.1225, 0.25, 0], ["N", "4c", 0.3508, 0.25, 0.3798], ["O", "4a", 0, 0, 0.2404], ["O", "4c", 0.4552, 0.25, 0.4978], ["O", "8d", 0.2895, 0.0548, 0.309]], "relaxed_in": "r²SCAN+rVV10", "starting_structure": "a calculated one, made by putting other elements into a structure from the Materials Project or the Crystallography Open Database and relaxing it with the learned potential PET-OMat"}, "values": {"electron_mass_mₑ": 4.1, "electron_masses_by_direction_mₑ": {"along b": 2.5, "along c": 4.4, "along a": 10}, "electron_mass_within_layers_mₑ": 3.2, "electron_density_of_states_mass_mₑ": 3.5, "effective_density_of_conduction_states_at_300_K_per_cm3": 1.7e+20, "conduction_bottom_at": "zone-boundary point k = (0.5, 0, 1)", "distance_to_the_next_conduction_band_of_its_spin_eV": 0.2, "hole_mass_mₑ": 3.2, "hole_masses_by_direction_mₑ": {"along b": 1.6, "along c": 4.2, "along a": 14}, "hole_mass_within_layers_mₑ": 2.3, "hole_density_of_states_mass_mₑ": 3.5, "effective_density_of_valence_states_at_300_K_per_cm3": 1.6e+20, "valence_top_at": "zone-boundary point k = (0, 0, 1)", "distance_to_the_next_valence_band_of_its_spin_eV": 0.09}, "ground_state": {"method": "r²SCAN+rVV10", "program": "dft", "energy_above_hull_meV_per_atom": 0, "magnetic_order": "antiferromagnetic"}, "notes_on_the_results": {"notes": ["HSE06 puts the valence top near k = (0, 0, 0.6), so the holes' masses may differ from these.", "The remaining notes are on the crystal's structure and ground state.", "The crystal's relaxation moved far from the starting structure."], "on_the_method": {"known_error": "We have no test on magnets or on bands as narrow as its electrons' and holes', whose masses depend strongly on the functional, and whose real carriers often hop as small polarons."}}, "run_times": {"this_property": ["r²SCAN+rVV10 single point with band energies, 4 runs (12 atoms, 256 k-points, spin-polarised): from 22 s (bands at 320 k-points) to 49 s (bands at 283 k-points) on 16 vCPUs, summing to 2.4 min.", "BoltzTraP2, band interpolation and Boltzmann transport (12 atoms, 10 bands, 368 irreducible k-points): 11 s on 4 vCPUs (Intel Xeon).", "Together these used 40 vCPU-minutes."]}}